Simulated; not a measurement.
{"formula": "CsZnRhF6", "space_group": "Imma", "property": "effective masses", "method": {"name": "r²SCAN without spin–orbit coupling or phonons, as the bare bands' conductivity masses, averaged over each edge's carriers at 300 K", "program": "The DFT code and BoltzTraP2 26.3.1"}, "notes": ["A carrier's mass is the harmonic mean over directions.", "The distance to the next band is the least at one k-point, among the states within 0.1 eV of the edge.", "The remaining notes are on the crystal's structure and ground state.", "In our tests on compounds of Rh, Ir, Pd, Pt or Au with oxygen or a halogen, the gap in r²SCAN was typically 30 to 50% narrower than HSE06's, which may itself be too wide."], "caution": "Some of these results are doubtful; see the notes after them.", "structure": {"cell": {"a": 7.321, "b": 7.357, "c": 10.574}, "sites": [["Cs", "4e", 0, 0.25, 0.6383], ["Zn", "4a", 0, 0, 0], ["Rh", "4c", 0.25, 0.25, 0.25], ["F", "4e", 0, 0.25, 0.3244], ["F", "4e", 0, 0.25, 0.9349], ["F", "16j", 0.2013, 0.0526, 0.128]], "relaxed_in": "r²SCAN", "starting_structure": "a calculated one from the Alexandria database"}, "values": {"electron_mass_mₑ": 2.7, "electron_masses_by_direction_mₑ": {"along a": 1.0, "along b": 12, "along c": 18}, "electron_density_of_states_mass_mₑ": 4.4, "effective_density_of_conduction_states_at_300_K_per_cm3": 2.3e+20, "conduction_bottom_at": "Γ", "distance_to_the_next_conduction_band_eV": 0.85, "hole_mass_mₑ": 5.6, "hole_masses_by_direction_mₑ": {"along a": 2.5, "along b": 12, "along c": 22}, "hole_density_of_states_mass_mₑ": 9.1, "effective_density_of_valence_states_at_300_K_per_cm3": 6.9e+20, "valence_top_at": "Γ", "distance_to_the_next_valence_band_eV": 0.0}, "ground_state": {"method": "r²SCAN", "program": "dft", "energy_above_hull_meV_per_atom": 0, "magnetic_order": "none"}, "notes_on_the_results": {"notes": ["The gap of these bands, 1.72 eV, is well under HSE06's with spin–orbit coupling, 3.50, but HSE06 can overstate the gaps of such compounds, so either may be the nearer."], "on_the_method": {"known_error": "We have no test on bands as narrow as its holes', whose masses depend strongly on the functional, and whose real carriers often hop as small polarons."}}, "run_times": {"this_property": ["r²SCAN single point with band energies, 5 runs (18 atoms, 45 k-points): from 4 s (bands at 40 k-points) to 40 s (bands at 320 k-points) on 16 vCPUs, summing to 1.9 min.", "BoltzTraP2, band interpolation and Boltzmann transport (18 atoms, 7 bands, 512 irreducible k-points): 5 s on 4 vCPUs (Intel Xeon).", "Together these used 32 vCPU-minutes."]}}